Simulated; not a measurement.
{"formula": "ScIn3S6", "space_group": "R3", "property": "Seebeck coefficient against doping and temperature", "of": {"carriers": "holes"}, "method": {"name": "Boltzmann equation at a constant relaxation time, on HSE06's bands with spin–orbit coupling, as our own script fitted them to its levels and r²SCAN's", "program": "The DFT code and BoltzTraP2 26.3.1", "known_error": "In our only tests with gaps over 1 eV in r²SCAN, on three oxides and TiCoSb, whose gaps reach 2.2 eV, it fell short of all 14 measured coefficients, typically by a third."}, "notes": ["BoltzTraP2 interpolated the bands from 166 k-points that symmetry leaves distinct, and misses further points near the edges by about 3 meV.", "Each mass is that of one parabolic band with as many holes and the same conductivity or Seebeck coefficient.", "The values without an axis are for grains of all orientations side by side.", "While one sign of carrier conducts, the coefficient depends on how the relaxation time changes with energy, and not on its length. The second set of values has scattering in proportion to the density of states, which in doped crystals missed measurements by more, nearly always falling short, and sometimes had the wrong sign.", "Doping only moves the Fermi level in the static crystal's bands, which is crude at 10²¹ per cm³. Phonon drag and polarons are left out, and whether the crystal can be so doped or so heated isn't calculated.", "The remaining notes are on the crystal's structure and ground state.", "The gap in r²SCAN is typically 20 to 30% too narrow, by our tests."], "caution": "Some of these results are doubtful; see the notes after them.", "values": {"net_doping_per_cm3": [1e+18, 1e+19, 1e+20, 1e+21], "seebeck_coefficient_microvolt_per_K": {"300 K": [630, 433, 244, 99], "600 K": [739, 541, 345, 165], "900 K": [791, 592, 395, 204]}, "seebeck_coefficient_with_scattering_by_density_of_states_microvolt_per_K": {"300 K": [538, 342, 159, 52], "600 K": [660, 462, 268, 105], "900 K": [724, 526, 330, 148]}, "seebeck_coefficient_by_axis_microvolt_per_K": {"a": {"300 K": [624, 427, 238, 98], "600 K": [736, 538, 342, 165], "900 K": [790, 592, 394, 204]}, "c": {"300 K": [641, 444, 254, 101], "600 K": [744, 546, 349, 166], "900 K": [792, 594, 396, 204]}}, "conductivity_over_relaxation_time_1e18_per_ohm_m_s": {"300 K": [0.023, 0.23, 2.2, 16], "600 K": [0.017, 0.17, 1.6, 14], "900 K": [0.013, 0.13, 1.3, 12]}, "conductivity_over_relaxation_time_by_axis_1e18_per_ohm_m_s": {"a": {"300 K": [0.023, 0.23, 2.2, 15], "600 K": [0.016, 0.16, 1.6, 14], "900 K": [0.013, 0.13, 1.3, 12]}, "c": {"300 K": [0.023, 0.23, 2.2, 18], "600 K": [0.018, 0.18, 1.8, 16], "900 K": [0.015, 0.15, 1.4, 13]}}, "fermi_level_below_the_valence_band_top_eV": {"300 K": [-0.12, -0.06, 0.0, 0.1], "600 K": [-0.32, -0.2, -0.07, 0.07], "900 K": [-0.53, -0.36, -0.18, 0.02]}, "conductivity_mass_in_electron_masses": {"300 K": [1.2, 1.2, 1.3, 1.8], "600 K": [1.7, 1.7, 1.7, 2.0], "900 K": [2.1, 2.1, 2.1, 2.3]}, "seebeck_mass_in_electron_masses": {"300 K": [2.9, 2.9, 3.0, 3.6], "600 K": [3.3, 3.3, 3.4, 3.5], "900 K": [3.3, 3.3, 3.3, 3.3]}, "highest_power_factor_over_relaxation_time_1e10_W_per_m_K2_s": {"300 K": 16, "600 K": 39, "900 K": 50}, "doping_at_that_power_factor_per_cm3": {"300 K": 4e+20, "600 K": 1e+21, "900 K": 1e+21}, "seebeck_coefficient_at_that_power_factor_microvolt_per_K": {"300 K": 142, "600 K": 165, "900 K": 204}, "gap_of_these_bands_eV": 2.3}, "structure": {"cell": {"a": 6.57, "c": 17.694}, "sites": [["Sc", "3a", 0, 0, 0], ["In", "3a", 0, 0, 0.2049], ["In", "3a", 0, 0, 0.4971], ["In", "3a", 0, 0, 0.7025], ["S", "9b", 0.0022, 0.701, 0.0978], ["S", "9b", 0.0077, 0.3085, 0.5984]], "relaxed_in": "r²SCAN", "starting_structure": "a calculated one from the Alexandria database"}, "ground_state": {"method": "r²SCAN", "program": "dft", "energy_above_hull_meV_per_atom": 38, "magnetic_order": "none"}, "notes_on_the_results": {"notes": ["The bands are r²SCAN's, corrected by a fit to HSE06's own levels at 52 k-points. Near the edges the fit misses a point that is left out of it by about 3 meV, on average.", "The bands have a gap of 2.30 eV, against a gap of 1.88 eV in r²SCAN with spin–orbit coupling.", "Within 0.3 eV of their top, the valence bands have maxima at a point near k = (0.17, 0.14, 0.03) (6 valleys, in one spin–orbit branch), at a point near k = (0.29, −0.15, 0.03) (6 valleys, in one spin–orbit branch, 0.03 eV lower), at Γ (one valley, in one spin–orbit branch, 0.15 eV lower), at the zone-boundary point k = (0, 0, 1.5) (one valley, 0.19 eV lower) and further off at other points. Here k is in the reciprocal axes of the conventional cell. Valleys with a barrier of under 15 meV between them count as one. Where the coupling parts the spins, a valley that is named for a point may lie beside it.", "The highest power factor is sought among the dopings of 10¹⁷ to 10²¹ per cm³ that give the coefficient the carriers' own sign, and leave the Fermi level within 0.5 eV of the gap. At 600 and 900 K it is still rising at one of those limits."]}, "run_times": {"this_property": ["r²SCAN+SOC single point with band energies, 5 runs (10 atoms, 50 k-points): from 7 s (bands at 4 k-points) to 44 s (bands at 149 k-points) on 16 vCPUs (AMD EPYC), summing to 88 s.", "Gaussian-process model of a hybrid's correction to the bands, 3 runs: 2 s each on 4 vCPUs (AMD EPYC), summing to 6 s.", "HSE06+SOC single point with band energies, 2 runs (10 atoms, 16 k-points, light settings): 3.4 min (bands at 20 k-points) and 4.7 min (bands at 28 k-points) on 16 vCPUs (AMD EPYC).", "BoltzTraP2, band interpolation and Boltzmann transport (10 atoms, 20 bands, 166 irreducible k-points): 9 s on 4 vCPUs (AMD EPYC).", "BoltzTraP2, band interpolation and search for valleys (10 atoms, 20 bands, 166 irreducible k-points): 4 s on 4 vCPUs (AMD EPYC).", "Together these used 2.5 vCPU-hours."]}}